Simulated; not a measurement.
{"formula": "CoV2O6", "space_group": "C2/m", "property": "surface energy and band edges", "of": {"face": "(2 0 -1)", "termination": "O, with V at 1.66 Å beneath it as cut"}, "method": {"name": "r²SCAN+U (U = 2.3 eV on Co and 1 eV on V) on a slab, with HSE06 for the band edges that are marked so", "program": "dft", "known_error": "Magnets with a gap are untested, and on ten faces of other crystals ionisation energies were on average 0.8 eV too low in r²SCAN and 0.4 eV off in HSE06, and up to 1.7 and 1.1 too low. No slab in those tests had a U."}, "notes": ["The slab was started in the crystal's magnetic order, and no other was tried at the face.", "The band edges are the crystal's own, and leave out the face's states in the gap.", "The moments are sizes, for each element's outermost atoms, however deep those lie. Each is within a sphere whose radius is about 0.4 of its atom's shortest bond, so a change in that bond at the face changes the value by that alone.", "The cut isn't flat, but goes round some atoms.", "The cut breaks 8.7 Co–O (1.99 Å) bonds per nm², for the two new faces together.", "The slab is bare and stoichiometric. A learned potential (PET-OMat) chose its cut and starting positions, from which r²SCAN+U relaxed it, with its middle held. A reconstruction may have been missed.", "The remaining notes are on the crystal's structure and ground state.", "In our tests on oxides, the gap in r²SCAN with a U missed measured ones by 0.5 eV on average, and was about as often too wide as too narrow.", "r²SCAN+U can choose the wrong magnetic order, or give one to a crystal that really has none."], "caution": "Some of these results are doubtful; see the notes after them.", "structure": {"cell": {"a": 9.272, "b": 3.464, "c": 6.698, "beta": 110.87}, "sites": [["Co", "2a", 0, 0, 0], ["V", "4i", 0.1972, 0, 0.6608], ["O", "4i", 0.0408, 0, 0.7284], ["O", "4i", 0.3065, 0, 0.4342], ["O", "4i", 0.35, 0, 0.888]], "relaxed_in": "r²SCAN+U (U = 2.3 eV on Co and 1 eV on V)", "starting_structure": "a calculated one from the Materials Project", "slab": {"atoms": 90, "thickness_A": 21.8, "surface_cell": {"a": 3.46, "b": 13.3, "gamma": 90.0}}}, "values": {"surface_energy_J_per_m2": 0.83, "ionisation_energy_eV": 8.71, "electron_affinity_eV": 6.33, "ionisation_energy_hse06_eV": 9.17, "electron_affinity_hse06_eV": 5.95, "gap_at_face_eV": 2.23, "filled_surface_states_above_valence_top_eV": 0.15, "tensile_surface_stress_averaged_over_directions_N_per_m": -0.4, "outer_atoms_move_out_from_slab_middle_A": {"O": -0.01}, "moment_within_spheres_of_topmost_atoms_μB": {"Co": 2.52}, "their_moment_within_spheres_in_the_crystal_μB": {"Co": 2.57}}, "ground_state": {"method": "r²SCAN+U", "program": "dft", "energy_above_hull_meV_per_atom": 0, "magnetic_order": "antiferromagnetic"}, "notes_on_the_results": {"notes": ["In HSE06 the crystal and the slab may have their open shells in different states, so its band edges are less sure.", "In the slab's middle, the orbitals that have a U started from the crystal's own filling. Near its faces they went on from a thinner slab's, which had started from that too. The free atoms were slightly shaken. Some or all of the outer Co ions ended in another filling than the crystal's. The outer ions' other fillings weren't searched, and one may lie lower."]}, "run_times": {"this_property": ["The learned potential PET-OMat, first guess at the structure, which DFT may not use (18 atoms): 13 s on 4 vCPUs (AMD EPYC).", "The learned potential PET-OMat, screening and relaxations of candidate slabs, 5 runs: from 10 s (at most 96 atoms) to 9.0 min (at most 200 atoms, 4 faces) on 16 vCPUs, summing to 23 min.", "r²SCAN+U relaxation in a fixed cell, 8 runs (spin-polarised): from 31 s (18 atoms, 20 k-points, cell with vacuum, 6 steps) to 59 min (144 atoms, 4 k-points, cell with vacuum, 22 steps) on 16 vCPUs (AMD EPYC), summing to 73 min.", "r²SCAN+U relaxation in a fixed cell (198 atoms, 4 k-points, spin-polarised, cell with vacuum, 8 steps): 10 min on 32 vCPUs (AMD EPYC).", "r²SCAN+U single point, 4 runs (18 atoms, spin-polarised): from 17 s (72 k-points) to 34 s (12 k-points, cell with vacuum) on 4 vCPUs (AMD EPYC), summing to 88 s.", "r²SCAN+U single point, 9 runs (spin-polarised): from 21 s (18 atoms, 84 k-points) to 7.9 min (198 atoms, 6 k-points, cell with vacuum) on 16 vCPUs, summing to 24 min.", "r²SCAN+U single point with band energies, 3 runs (spin-polarised, cell with vacuum): from 2.0 min (36 atoms, 30 k-points, bands at 53 k-points) to 17 min (198 atoms, 6 k-points, bands at 14 k-points) on 16 vCPUs (AMD EPYC), summing to 24 min.", "r²SCAN+U single point with band energies (18 atoms, 54 k-points, bands at 1 k-point, spin-polarised): 27 s on 4 vCPUs (AMD EPYC).", "HSE06 single point with band energies (18 atoms, 54 k-points, bands at 7 k-points, spin-polarised): 48 s on 16 vCPUs (AMD EPYC).", "HSE06 single point, 2 runs (spin-polarised, cell with vacuum): 15 min (18 atoms, 12 k-points) and 2.9 h (54 atoms, 4 k-points) on 16 vCPUs (AMD EPYC).", "HSE06 single point (144 atoms, 2 k-points, spin-polarised, cell with vacuum): 6.5 h on 32 vCPUs (AMD EPYC).", "HSE06 single point, with its SCF unconverged (144 atoms, 2 k-points, spin-polarised, cell with vacuum): 75 min on 32 vCPUs (Intel Xeon).", "Together these used 343 vCPU-hours.", "These runs were for 3 cuts of its faces together."]}}